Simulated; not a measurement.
{"series": "Crystals in Pm-3m with 1 Sc and 3 X in the primitive cell (further candidates)", "what_changes": "the element X, and at times its site or the structure's type", "about": "These values are gathered from the members' own records, and the series may have further members that aren't given here. A pair of members is compared in the methods that have both. The methods disagree on it if two put it in opposite orders, each by more than any stated margin, and it's otherwise too close to tell if one is within that margin. Signs are counted likewise. A percentage is null where the mean size is within the margin. Agreement between methods doesn't show that they're right.", "quantities": [{"quantity": "the mean ρλ at 295 K, in 1e-16 Ω m²", "methods_and_checks": ["Plane-wave PAW DFT, on perfect crystals, each at its functional's own 0 K lattice."], "members": [{"member": "ScGa3 (space group Pm-3m)", "r²SCAN": 9.22, "PBEsol": 9.08, "RPBE": 9.16, "r²SCAN with spin–orbit coupling": 9.25, "LAK": 9.77, "TASK": 9.44, "HSE06": 9.3}, {"member": "ScRh3 (space group Pm-3m)", "note": "In HSE06 the program warned of a possible lower state, with a gap or unpaired spins, though true metals can get that warning too. A search of the primitive cell found none.", "r²SCAN": 7.47, "PBEsol": 7.09, "RPBE": 7.61, "r²SCAN with spin–orbit coupling": 7.59, "LAK": 7.68, "TASK": 7.93, "HSE06": 7.82}, {"member": "ScPd3 (space group Pm-3m)", "r²SCAN": 12.0, "PBEsol": 11.2, "RPBE": 12.4, "r²SCAN with spin–orbit coupling": 12.1, "LAK": 13.6, "TASK": 13.3, "HSE06": 15.0}, {"member": "ScIr3 (space group Pm-3m)", "note": "In HSE06 the program warned of a possible lower state, with a gap or unpaired spins, though true metals can get that warning too. A search of the primitive cell found none.", "r²SCAN": 6.28, "PBEsol": 6.01, "RPBE": 6.33, "r²SCAN with spin–orbit coupling": 6.98, "LAK": 6.33, "TASK": 6.42, "HSE06": 7.24}], "agreement": {"margin": 0.05, "all methods": {"on_each_member's_sign": {"agree": 4, "disagree": 0}, "on_each_pair's_order": {"agree": 6, "disagree": 0}}, "PBEsol against r²SCAN": {"on_each_member's_sign": {"agree": 4, "disagree": 0}, "on_each_pair's_order": {"agree": 6, "disagree": 0}, "mean_difference": -0.398, "mean_absolute_difference_as_percent_of_the_mean_size": 4.5, "mean_absolute_difference_in_changes_between_members_as_percent_of_their_mean_size": 11.1}, "RPBE against r²SCAN": {"on_each_member's_sign": {"agree": 4, "disagree": 0}, "on_each_pair's_order": {"agree": 6, "disagree": 0}, "mean_difference": 0.133, "mean_absolute_difference_as_percent_of_the_mean_size": 1.9, "mean_absolute_difference_in_changes_between_members_as_percent_of_their_mean_size": 7.8}, "r²SCAN with spin–orbit coupling against r²SCAN": {"on_each_member's_sign": {"agree": 4, "disagree": 0}, "on_each_pair's_order": {"agree": 6, "disagree": 0}, "mean_difference": 0.237, "mean_absolute_difference_as_percent_of_the_mean_size": 2.7, "mean_absolute_difference_in_changes_between_members_as_percent_of_their_mean_size": 10.7}, "LAK against r²SCAN": {"on_each_member's_sign": {"agree": 4, "disagree": 0}, "on_each_pair's_order": {"agree": 6, "disagree": 0}, "mean_difference": 0.602, "mean_absolute_difference_as_percent_of_the_mean_size": 6.9, "mean_absolute_difference_in_changes_between_members_as_percent_of_their_mean_size": 26.4}, "TASK against r²SCAN": {"on_each_member's_sign": {"agree": 4, "disagree": 0}, "on_each_pair's_order": {"agree": 6, "disagree": 0}, "mean_difference": 0.53, "mean_absolute_difference_as_percent_of_the_mean_size": 6.1, "mean_absolute_difference_in_changes_between_members_as_percent_of_their_mean_size": 19.7}, "HSE06 against r²SCAN": {"on_each_member's_sign": {"agree": 4, "disagree": 0}, "on_each_pair's_order": {"agree": 6, "disagree": 0}, "mean_difference": 1.1, "mean_absolute_difference_as_percent_of_the_mean_size": 12.6, "mean_absolute_difference_in_changes_between_members_as_percent_of_their_mean_size": 49.6}}}, {"quantity": "the bulk's mean phonon-limited resistivity at 295 K, in µΩ cm", "methods_and_checks": ["Plane-wave PAW DFT, on perfect crystals, each at its functional's own 0 K lattice. The linearised Boltzmann equation was solved with harmonic phonons and their couplings from density-functional perturbation theory. It leaves out thermal expansion, anharmonicity, defects, and scattering by other electrons or by spins. A mean resistivity is that of the mean conductivity. A mean free path is the Fermi surface's ρλ over the resistivity, unless it's weighted by the current. This method missed its lab check. At room temperature the main method differed from the measured phonon-limited resistivities of 10 compounds by a factor of 1.6 on average (7 too low). Studies of one compound can differ by 70%. It differed from 16 less certain values, most of which include defects' resistance, by a factor of 1.9 on average (15 too low)."], "members": [{"member": "ScGa3 (space group Pm-3m)", "r²SCAN": 12.5, "PBEsol": 11.8, "RPBE": 14.1}, {"member": "ScRh3 (space group Pm-3m)", "r²SCAN": 14.1, "PBEsol": 13.8, "RPBE": 16.2, "r²SCAN with spin–orbit coupling": 15.3}, {"member": "ScPd3 (space group Pm-3m)", "r²SCAN": 11.1, "PBEsol": 11.4, "RPBE": 12.5, "r²SCAN with spin–orbit coupling": 11.9}, {"member": "ScIr3 (space group Pm-3m)", "r²SCAN": 21.3, "PBEsol": 18.4, "RPBE": 23.0, "r²SCAN with spin–orbit coupling": 28.0}], "agreement": {"margin": 0.05, "all methods": {"on_each_member's_sign": {"agree": 4, "disagree": 0}, "on_each_pair's_order": {"agree": 6, "disagree": 0}}, "PBEsol against r²SCAN": {"on_each_member's_sign": {"agree": 4, "disagree": 0}, "on_each_pair's_order": {"agree": 6, "disagree": 0}, "mean_difference": -0.9, "mean_absolute_difference_as_percent_of_the_mean_size": 7.1, "mean_absolute_difference_in_changes_between_members_as_percent_of_their_mean_size": 31.1}, "RPBE against r²SCAN": {"on_each_member's_sign": {"agree": 4, "disagree": 0}, "on_each_pair's_order": {"agree": 6, "disagree": 0}, "mean_difference": 1.7, "mean_absolute_difference_as_percent_of_the_mean_size": 11.5, "mean_absolute_difference_in_changes_between_members_as_percent_of_their_mean_size": 6.8}, "r²SCAN with spin–orbit coupling against r²SCAN": {"on_each_member's_sign": {"agree": 3, "disagree": 0}, "on_each_pair's_order": {"agree": 3, "disagree": 0}, "mean_difference": 2.9, "mean_absolute_difference_as_percent_of_the_mean_size": 18.7, "mean_absolute_difference_in_changes_between_members_as_percent_of_their_mean_size": 57.8}}}, {"quantity": "the mean resistivity of a 10 nm square line with diffuse walls at 295 K, in µΩ cm", "methods_and_checks": ["Plane-wave PAW DFT, on perfect crystals, each at its functional's own 0 K lattice. Each film or square line is a flawless single crystal at 295 K, with the bulk's bands, and with walls that are assumed to scatter every electron diffusely. Grain boundaries, liners, surface states and confinement are left out, so the narrowest widths only show that model's limit. It's solved in the relaxation-time approximation, in which each state takes the transport time of the nearest patch of the Fermi surface in the bulk's full Boltzmann solution for scattering by phonons. A mean is over 192 evenly spread orientations, as for long grains in series. This model passed its lab check on elemental metals' films. With diffuse faces the main method differed from 16 measured rises in resistivity of thin single-crystal films, of 6 elemental metals and nearly all from one laboratory, by 39% on average (12 too low), where our limit for passing is 50%, and gave about half of the one magnet's. It differed from 12 less certain values by a factor of 1.5 on average. An earlier study of this model missed a stricter limit on more films. Lines are unchecked. No compound has a firm check."], "members": [{"member": "ScGa3 (space group Pm-3m)", "r²SCAN": 21.6, "PBEsol": 20.8, "RPBE": 23.1}, {"member": "ScRh3 (space group Pm-3m)", "r²SCAN": 21.8, "PBEsol": 21.0, "RPBE": 24.0, "r²SCAN with spin–orbit coupling": 23.1}, {"member": "ScPd3 (space group Pm-3m)", "r²SCAN": 25.9, "PBEsol": 25.5, "RPBE": 27.7, "r²SCAN with spin–orbit coupling": 26.5}, {"member": "ScIr3 (space group Pm-3m)", "r²SCAN": 27.7, "PBEsol": 24.6, "RPBE": 29.5, "r²SCAN with spin–orbit coupling": 35.0}], "agreement": {"margin": 0.2, "all methods": {"on_each_member's_sign": {"agree": 4, "disagree": 0}, "on_each_pair's_order": {"agree": 4, "disagree": 1, "too_close_to_tell": 1}}, "PBEsol against r²SCAN": {"on_each_member's_sign": {"agree": 4, "disagree": 0}, "on_each_pair's_order": {"agree": 4, "disagree": 1, "too_close_to_tell": 1}, "mean_difference": -1.27, "mean_absolute_difference_as_percent_of_the_mean_size": 5.3, "mean_absolute_difference_in_changes_between_members_as_percent_of_their_mean_size": 36.2}, "RPBE against r²SCAN": {"on_each_member's_sign": {"agree": 4, "disagree": 0}, "on_each_pair's_order": {"agree": 5, "disagree": 0, "too_close_to_tell": 1}, "mean_difference": 1.83, "mean_absolute_difference_as_percent_of_the_mean_size": 7.5, "mean_absolute_difference_in_changes_between_members_as_percent_of_their_mean_size": 9.4}, "r²SCAN with spin–orbit coupling against r²SCAN": {"on_each_member's_sign": {"agree": 3, "disagree": 0}, "on_each_pair's_order": {"agree": 3, "disagree": 0}, "mean_difference": 3.07, "mean_absolute_difference_as_percent_of_the_mean_size": 12.2, "mean_absolute_difference_in_changes_between_members_as_percent_of_their_mean_size": 113.6}}}]}